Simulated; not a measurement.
{"property": "XPS core-level shifts at a defect", "host": "zinc-blende GaAs", "formula": "GaAs", "space_group": "F-43m", "defect": "Cu on a site of Ga next to an interstitial H", "symbol": "Cu_Ga–H_i(-1)", "charge": -1, "series": ["Core-level shifts of Cu in zinc-blende GaAs", "Core-level shifts of the host's atoms around a guest on a site of Ga next to an interstitial H in zinc-blende GaAs"], "method": "Every value is calculated by DFT, and not measured, in the plane-wave PAW program VASP 6.6.1. The cell has 216 sites, on a lattice from r²SCAN in our DFT code, with one mean-value k-point, a cutoff of 410 eV, a finer grid for the density than usual and the PAW files As_GW, Cu, Ga_GW and H. The start is the lowest state of this charge in an earlier search of many sites, shapes and spins, in r²SCAN and HSE06. Its relaxation is in the meta-GGA r²SCAN, as a closed shell. That state's bonds, charges and core levels are used to choose at most three atoms, within 5.5 Å of the defect. On that structure, r²SCAN, the screened hybrid HSE06 and the GGA PBEsol give each one's binding energy as the difference of two total energies (ΔSCF), without and with a whole core hole. Its electron leaves the cell, the valence electrons relax, and the atoms and the other core electrons are held. The hole has no spin, and there is no spin–orbit coupling. Such an energy holds a constant of the PAW file, so only its shift is given, from a reference in the same supercell. Our own code aligns each cell with the perfect one by its far atoms' core levels, and takes out the potential of a charged defect's images, as Kumagai and Oba's point charges (Phys. Rev. B 89, 195205) in the crystal's calculated static permittivity. Bader charges are from critic2, with the smooth valence density summed in the whole density's basins, so they can differ from all-electron ones. The warm-ups start from neutral atoms' density, which in a charged cell draws a harmless warning from VASP's mixer (BRMIX).", "definitions": "A positive shift is to a higher binding energy. It's that between two peaks of one sample, with one Fermi level, in the limit of few defects. A defect that moves the Fermi level also moves all the peaks together, which isn't counted. A charged defect's own potential is counted, with no screening by free carriers or by a nearby defect of the other sign. The initial-state part is from the Kohn–Sham core level in the ground state, and the screening part is the rest, which is negative where the electrons screen the hole better than at the reference. The final state is the one that an SCF with a closed shell reached, and there are no satellites, widths or intensities. Few atoms lie beside a dilute defect, so a shift doesn't show that its peak could be seen. A small v is a vacancy.", "lab_check": "This method missed its lab check, whose mark was a mean miss of 25%. On 36 shifts of a host's atom with one or two known bonds changed, r²SCAN's mean miss was 0.63 eV, or 56% of the measured shifts' mean size (59% in HSE06 and 52% in PBEsol). Of the 34 that were measured at 0.3 eV or more, it gave 33 the right sign and 1 almost no shift, but it gave the smaller shift of Si–H in silicon the wrong sign. All are lines of O, C, Si, Ge or As, so no metal's line was checked, and none was measured at a lone defect in a bulk crystal. They are of the same bond at a surface, at an interface or in a film, where its strain, screening and charge differ. Our shift was too large in 13 of the 14 where our defect was charged (mostly O–H), and too small in 15 of the 22 where it was neutral. On 6 shifts between two forms of a guest, mostly in heavily doped or implanted samples, r²SCAN's mean miss was 2.55 eV (89%), with every sign right. Most of that miss is from two shifts in SiO₂ between forms of opposite charge, which it made about 2.5 times too large.", "known_error": "In our tests in r²SCAN, a cell about twice as large moved 35 shifts at 16 charged defects by a mean 0.02 eV (1.5% of their mean size) and at most 0.08, and 12 shifts at 6 neutral ones by a mean 0.04 eV (6%) and at most 0.15, at a deep defect in silicon. A cutoff of 600 eV with harder PAW files for the light elements moved 20 shifts by a mean 0.01 eV (0.7%). Like atoms' core levels in the perfect cells differ by up to 0.04 eV, and mostly by under 0.01, so a shift of under 0.1 eV means little. Searching 61 defects again, with three times the random moves, found a lower state at 7 of their 183 stable charges (4%).", "notes": ["H has no core level.", "With one k-point, atoms that should be alike beside a deep defect in silicon can differ in their places and shifts, and the most shifted of them is the one given. This host's narrow gap probably gives it the same error.", "This PAW file for As freezes the shallow 3d shell that holds the hole, which can put its shifts off, above all beside O or F. "], "lines": [{"line": "Cu 2p", "atom": "Cu2", "which": "the defect's own Cu", "neighbours_in_r²SCAN": "1 H at 1.72 Å and 3 As at 2.32 Å", "Bader_charge_in_r²SCAN_e": 0.18, "against": "the line of Cu_Ga(-2) in the same crystal", "shift_eV": {"r²SCAN": 0.64, "HSE06": 0.66, "PBEsol": 0.57}, "agreement_between_methods": "The three methods agree on the sign. They span 0.09 eV, or 14% of their mean size.", "parts_in_r²SCAN_eV": {"initial_state": 0.48, "screening": 0.16}, "alignment_and_images_included_in_r²SCAN_eV": 0.17, "reference_sites_in_r²SCAN": [{"neighbours": "4 As at 2.35 to 2.36 Å", "Bader_charge_e": 0.18}]}, {"line": "As 3d", "atom": "As3", "which": "an As that is bonded to H, and is on or near a site of its own, 1.5 Å from the nearest part of the defect", "neighbours_in_r²SCAN": "1 H at 1.54 Å and 3 Ga at 2.45 Å", "Bader_charge_in_r²SCAN_e": -0.28, "against": "the line of As in the perfect crystal", "shift_eV": {"r²SCAN": 0.1, "HSE06": 0.13, "PBEsol": 0.05}, "agreement_between_methods": "The three methods don't settle the sign, as at least one is within 0.1 eV of zero. They span 0.08 eV.", "parts_in_r²SCAN_eV": {"initial_state": 0.02, "screening": 0.08}, "alignment_and_images_included_in_r²SCAN_eV": -0.17, "reference_sites_in_r²SCAN": [{"neighbours": "4 Ga at 2.45 Å", "Bader_charge_e": -0.67}]}, {"line": "As 3d", "atom": "As4", "which": "of the As at and around the defect, the one with the largest initial-state shift, which is on or near a site of its own, 2.3 Å from the nearest part of the defect", "neighbours_in_r²SCAN": "1 Cu at 2.32 Å and 3 Ga at 2.42 Å", "Bader_charge_in_r²SCAN_e": -0.61, "against": "the line of As in the perfect crystal", "shift_eV": {"r²SCAN": -0.66, "HSE06": -0.7, "PBEsol": -0.6}, "agreement_between_methods": "The three methods agree on the sign. They span 0.10 eV, or 15% of their mean size.", "parts_in_r²SCAN_eV": {"initial_state": -0.68, "screening": 0.02}, "alignment_and_images_included_in_r²SCAN_eV": -0.17, "reference_sites_in_r²SCAN": [{"neighbours": "4 Ga at 2.45 Å", "Bader_charge_e": -0.67}]}], "structure_in_r²SCAN": {"shape": "One H lies between the sites, with 1 As at 1.54 Å and 1 Cu at 1.72 Å. One Cu lies 0.51 Å from a 4-fold site of Ga, with 1 H at 1.72 Å and 3 As at 2.32 Å. Those two atoms are 1.72 Å apart.", "largest_force_eV_per_Å": 0.02, "triplet_above_the_closed_shell_at_this_structure_and_k_point_eV": 1.42, "nearest_and_most_shifted_atoms": {"columns": "atom, x, y and z (Å from the defect's middle), Bader charge (e), and initial-state shift (eV; As 3d, Cu 2p and Ga 2p) from its own site in the perfect crystal, or for one of the defect's own atoms from its reference. The initial-state shifts of Ga are rough here, with the d shell frozen, which has moved them by up to 0.6 eV, or more than their size", "rows": ["H1 0.490 0.507 0.495 -0.20 –", "Cu2 -0.490 -0.507 -0.495 +0.18 +0.48", "As3 1.392 1.381 1.390 -0.28 +0.02", "As4 1.208 -1.618 -1.610 -0.61 -0.68", "As5 -1.604 1.192 -1.607 -0.61 -0.67", "As6 -1.606 -1.617 1.204 -0.61 -0.68", "Ga7 -0.228 2.679 2.690 +0.66 -0.17", "Ga8 2.691 2.678 -0.231 +0.66 -0.17", "Ga9 2.687 -0.245 2.684 +0.66 -0.17", "Ga10 -3.020 -0.171 -3.023 +0.66 -0.36", "Ga11 -0.153 -3.036 -3.024 +0.66 -0.36", "Ga12 -3.021 -3.036 -0.156 +0.66 -0.36", "Ga13 2.609 -3.040 -0.247 +0.66 -0.34", "Ga14 -0.244 -3.039 2.606 +0.66 -0.34", "Ga15 -0.241 2.595 -3.028 +0.66 -0.34", "Ga16 -3.025 2.595 -0.244 +0.66 -0.34"]}, "references": {"Cu_Ga(-2)": "One Cu lies on a 4-fold site of Ga, with 4 As at 2.35 to 2.36 Å."}, "primitive_cell_Å": ["2.8340 -2.8341 0.0000", "-2.8340 0.0000 -2.8340", "2.8340 2.8341 0.0000"], "supercell_matrix": [[3, 6, 3], [3, 0, 3], [3, 0, -3]], "nearest_image_Å": 17}, "run_times": ["r²SCAN relaxation in VASP, with core levels and a triplet's single point, 2 runs (216 to 217 atoms): 2,757 to 3,101 s each on 16 vCPUs (AMD EPYC).", "r²SCAN relaxation of the perfect cell in VASP, with core levels (216 atoms): 655 s on 16 vCPUs (AMD EPYC).", "r²SCAN single point in VASP, and its Bader charges in critic2, 3 runs (216 to 217 atoms): 976 to 1,359 s each on 16 vCPUs (AMD EPYC, Intel Xeon).", "r²SCAN single points without a core hole and with each, in VASP, from a semilocal warm-up, 3 runs (216 to 217 atoms): 1,392 to 2,038 s each on 16 vCPUs (AMD EPYC, Intel Xeon).", "HSE06 single point without a core hole, in VASP, from a semilocal warm-up, 3 runs (216 to 217 atoms): 1,531 to 2,690 s each on 16 vCPUs (AMD EPYC, Intel Xeon).", "HSE06 single point with a core hole, in VASP, from a semilocal warm-up, 5 runs (216 to 217 atoms): 1,321 to 3,153 s each on 16 vCPUs (AMD EPYC, Intel Xeon).", "PBEsol single points without a core hole and with each, in VASP, from a semilocal warm-up, 3 runs (216 to 217 atoms): 564 to 1,108 s each on 16 vCPUs (AMD EPYC, Intel Xeon).", "PBEsol single point without a core hole, in VASP, from a semilocal warm-up (216 atoms): 140 s on 16 vCPUs (Intel Xeon)."]}